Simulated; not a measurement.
{"formula": "K2Zn2(SO4)3", "space_group": "P2_13", "property": "refractive index and optical absorption", "method": {"name": "r²SCAN by independent particles, moved to HSE06's gap, without excitons, local fields, phonons or spin–orbit coupling", "program": "dft", "known_error": "In our tests on 54 crystals with direct gaps over 1.2 eV, it missed the refractive index measured below the gap by 3% on average, while Abbe numbers were about a quarter too high, and absorption near the edge was often only half the measured."}, "notes": ["The onsets share the error of HSE06's gap. In our tests on 19 crystals other than halides to which it gave over 6 eV, HSE06 missed the measured gap, mostly an edge of absorption, by 0.65 eV on average, and was usually too narrow.", "The remaining notes are on the crystal's structure and ground state.", "The gap in r²SCAN is typically 20 to 30% too narrow, by our tests."], "structure": {"cell": {"a": 9.919}, "sites": [["K", "4a", 0.0502, 0.0502, 0.0502], ["K", "4a", 0.8153, 0.8153, 0.8153], ["Zn", "4a", 0.3354, 0.3354, 0.3354], ["Zn", "4a", 0.592, 0.592, 0.592], ["S", "12b", 0.0194, 0.2188, 0.3769], ["O", "12b", 0.0002, 0.5779, 0.1701], ["O", "12b", 0.0036, 0.5559, 0.7567], ["O", "12b", 0.0367, 0.8109, 0.2255], ["O", "12b", 0.0967, 0.8373, 0.7444]], "relaxed_in": "r²SCAN", "starting_structure": "a calculated one from the Materials Project"}, "values": {"refractive_index_at_long_wavelengths": 1.61, "electronic_permittivity": 2.6, "refractive_index_at_589_nm": 1.62, "abbe_number": 81, "onset_of_direct_absorption_at_1_per_μm_eV": 7.79, "onset_above_band_gap_eV": 0.94, "onset_of_direct_absorption_at_10_per_μm_eV": 8.49, "direct_absorption_at_589_nm_per_μm": 0, "efficiency_of_an_ideal_solar_cell_0.5_μm_thick_by_direct_absorption_percent": 0.0}, "measured": ["The measured refractive index is 1.592, on a sample made by melting (Swanson et al., NBS Monograph 25, Section 6, 1968).", "An index that is measured with visible or near-infrared light lies above its long-wavelength limit, and the more so the nearer the light is to the gap."], "ground_state": {"method": "r²SCAN", "program": "dft", "energy_above_hull_meV_per_atom": 1, "magnetic_order": "none"}, "notes_on_the_results": {"notes": ["Every transition is moved up by 1.31 eV, which makes the least direct gap 6.89 eV, as in HSE06. The band gap in HSE06 is 6.85 eV, and without phonons nothing is absorbed between the two.", "The transition across r²SCAN's least direct gap, at Γ, is forbidden or nearly so: its Kane energy 2|p|²/m is under 0.01 eV. The first transition at that point whose mean Kane energy is 1 eV or more lies 1.63 eV higher.", "Direct absorption that is under 1 per μm, but can still matter in a thick piece, begins at the least direct gap of 6.89 eV.", "Up to 14 eV, the mean ε₂, smoothed by 0.1 eV, has peaks of 1.6 at 9.1 eV and 3.3 at 11.6 eV."]}, "run_times": {"this_property": ["HSE06 single point with band energies (76 atoms, 2×2×2 k-mesh, bands at 1 k-point): 41 s on 32 vCPUs (Intel Xeon).", "r²SCAN single point with independent-particle optics (76 atoms, 3×3×3 k-mesh, 492 bands, k·p interpolation between the k-points): 77 s on 16 vCPUs (Intel Xeon).", "r²SCAN single point with independent-particle optics (76 atoms, 3×3×3 k-mesh, 1 k-point for the optics, 148 empty bands): 57 s on 16 vCPUs (AMD EPYC).", "Together these used 58 vCPU-minutes."]}}